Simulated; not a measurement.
{"formula": "GeSb4S7", "space_group": "P2_1/m", "property": "spin–orbit splittings at the band edges", "method": {"name": "r²SCAN with spin–orbit coupling", "program": "dft", "known_error": "In our tests on 11 semiconductors with no atom heavier than tellurium, r²SCAN's split-off energies were typically 5% under the measured ones (in Carrier and Wei, arXiv:cond-mat/0403409), while its gaps are usually too narrow, and its spin splittings have had only one test against measurement (Sakano et al., arXiv:1205.3005)."}, "notes": ["The bands, and so the gap, were made self-consistent with spin–orbit coupling, with no atom moved.", "The crystal has an inversion, which with time reversal keeps every level twofold, so no band's spins are split.", "Coordinates of k are in the reciprocal axes of the conventional cell.", "The remaining notes are on the crystal's structure and ground state.", "The gap in r²SCAN+rVV10 is typically 20 to 30% too narrow, by our tests."], "caution": "The crystal's structure or ground state is in some doubt; see the notes after the results.", "structure": {"cell": {"a": 11.343, "b": 3.814, "c": 13.97, "beta": 104.97}, "sites": [["Ge", "2e", 0.1377, 0.25, 0.2924], ["Sb", "2e", 0.4245, 0.25, 0.8759], ["Sb", "2e", 0.555, 0.25, 0.613], ["Sb", "2e", 0.8378, 0.25, 0.0272], ["Sb", "2e", 0.8479, 0.25, 0.4515], ["S", "2e", 0.0099, 0.25, 0.6088], ["S", "2e", 0.026, 0.25, 0.8923], ["S", "2e", 0.261, 0.25, 0.4617], ["S", "2e", 0.3926, 0.25, 0.0434], ["S", "2e", 0.5409, 0.25, 0.3172], ["S", "2e", 0.7386, 0.25, 0.7524], ["S", "2e", 0.7467, 0.25, 0.1744]], "relaxed_in": "r²SCAN+rVV10", "starting_structure": "a guess, made by putting other elements into another crystal's structure, and relaxing or resizing it with learned potentials"}, "values": {"r²SCAN_gap_without_the_coupling_eV": 1.26, "r²SCAN_gap_with_the_coupling_eV": 1.23, "valence_top_at": "near k = (0, 0, 0.17)", "conduction_bottom_at": "zone-boundary point k = (0.5, 0, 0)", "valence_spin_splitting_meV": 0, "valence_spin_splitting_coefficient_α_eV_Å": 0, "conduction_spin_splitting_meV": 0, "conduction_spin_splitting_coefficient_α_eV_Å": 0}, "ground_state": {"method": "r²SCAN+rVV10", "program": "dft", "energy_above_hull_meV_per_atom": 25, "magnetic_order": "none"}, "notes_on_the_results": {"notes": ["Without the coupling, the valence edge at Γ has three levels within 164 meV. With it, the second pair of levels there lies 142 meV lower than the first, and the third 162 meV lower. The closest fit to one threefold level has a split-off energy of under 1 meV. That doesn't count as a value, since unrelated levels can fit so small an energy by chance.", "Without the coupling, the conduction edge isn't a threefold level that lies clear of the other bands, so it gets no split-off energy.", "The remaining notes are on the crystal's structure and ground state.", "Learned potentials relaxed some other structures of this formula and put them higher, and DFT didn't calculate them, so one may still be lower."]}, "run_times": {"this_property": ["r²SCAN single point (24 atoms, 18 k-points): 16 s on 4 vCPUs (AMD EPYC).", "r²SCAN single point (24 atoms, 72 k-points): 10 s on 16 vCPUs (AMD EPYC).", "r²SCAN single point with band energies, 2 runs (24 atoms, 18 k-points): 15 s (bands at 51 k-points) and 15 s (bands at 26 k-points) on 16 vCPUs (AMD EPYC).", "r²SCAN+SOC single point with band energies (24 atoms, 18 k-points, with a search for the band edges over many further k-points): 21 s on 16 vCPUs (AMD EPYC).", "Together these used 17 vCPU-minutes."]}}